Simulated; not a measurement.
{"material": "amorphous Sn₃₅In₂₆Ga₂₄Si₁₅ oxide", "nominal_atomic_percent": {"Ga": 8.73, "In": 9.45, "O": 63.64, "Si": 5.45, "Sn": 12.73}, "how_its_cells_were_made": "The learned potential PET-MAD-S 1.6 cooled 6 melts of about 100 atoms (starting temperature 3500 to 4000 K) at 76 to 89 K/ps, with its pressure corrected to DFT's, to 45% of their starting temperature, and then to 300 K in a few ps. VASP, in r²SCAN+rVV10 without spin, then relaxed each glass's atoms and volume at 0 K. Springs kept the hot anions from pairing. So fast a quench leaves more disorder than a real glass has, and the composition may really crystallise or unmix.", "cell": "Number 6 of 6. One cell's values scatter about the glass's.", "atoms_in_the_cell": {"Ga": 9, "In": 9, "O": 63, "Si": 6, "Sn": 12}, "structure": {"method": "A learned potential's quench, last relaxed in r²SCAN+rVV10 by our DFT code.", "cubic_cell_side_angstrom": 10.884, "positions_angstrom": {"Ga": [[9.69, 6.74, 6.93], [5.2, 10.27, 0.62], [5.31, 1.28, 8.51], [10.17, 0.63, 1.02], [2.66, 3.24, 8.87], [9.93, 10.3, 8.93], [4.82, 6.47, 4.79], [3.79, 8.81, 2.81], [6.4, 5.1, 0.95]], "In": [[0.71, 3.08, 1.82], [3.93, 0.21, 5.57], [9.48, 5.55, 1.28], [1.38, 8.54, 6.69], [2.0, 6.24, 2.91], [4.47, 7.19, 8.03], [6.44, 0.39, 3.57], [0.74, 6.26, 9.9], [8.15, 1.91, 6.96]], "O": [[10.28, 4.38, 2.79], [7.49, 8.84, 6.4], [3.3, 6.92, 9.74], [0.83, 8.73, 4.44], [8.25, 6.39, 8.04], [9.78, 1.65, 2.59], [1.03, 2.26, 8.46], [10.56, 4.36, 10.81], [1.53, 4.75, 8.82], [10.04, 8.56, 6.45], [0.47, 6.96, 7.89], [1.33, 5.28, 4.72], [6.38, 7.34, 4.05], [8.92, 1.6, 10.76], [3.6, 3.79, 10.31], [4.58, 1.42, 3.86], [8.89, 3.54, 8.44], [5.79, 0.52, 10.16], [10.17, 0.04, 4.57], [7.91, 1.32, 4.75], [1.33, 8.31, 10.42], [9.58, 1.04, 8.18], [4.68, 5.32, 1.34], [3.43, 1.44, 8.73], [6.75, 0.16, 7.69], [3.05, 10.03, 3.93], [0.7, 9.98, 8.25], [10.48, 4.91, 6.69], [4.02, 9.34, 10.4], [0.45, 10.25, 2.04], [9.96, 2.72, 5.08], [7.04, 3.63, 6.55], [6.77, 0.52, 1.59], [5.58, 9.97, 4.96], [5.49, 9.16, 2.22], [6.16, 8.41, 8.65], [3.53, 7.24, 3.8], [1.82, 0.83, 5.69], [5.28, 7.68, 6.1], [2.24, 4.52, 1.68], [7.17, 8.59, 0.39], [0.47, 6.68, 1.57], [9.37, 8.25, 2.46], [7.74, 9.3, 4.02], [3.02, 3.77, 7.01], [0.55, 1.78, 0.23], [5.35, 5.23, 7.75], [9.65, 7.14, 10.6], [8.47, 9.21, 8.72], [3.09, 9.85, 7.12], [2.0, 1.64, 2.94], [2.89, 7.93, 1.46], [7.27, 3.55, 1.13], [7.6, 6.15, 1.9], [4.73, 4.7, 4.7], [4.15, 2.75, 1.72], [6.91, 5.71, 10.12], [9.35, 6.54, 4.94], [9.95, 10.04, 10.78], [5.01, 1.75, 6.64], [3.8, 0.16, 1.6], [6.37, 2.78, 9.17], [2.83, 6.88, 6.67]], "Si": [[9.44, 1.47, 4.18], [3.62, 1.45, 2.52], [2.98, 8.18, 10.72], [3.68, 4.11, 0.97], [7.11, 9.47, 7.83], [6.42, 8.59, 5.19]], "Sn": [[9.67, 8.63, 4.5], [1.9, 0.57, 7.73], [4.96, 3.74, 6.36], [7.27, 8.11, 2.31], [10.26, 4.71, 4.73], [1.21, 10.73, 3.9], [7.19, 4.6, 8.4], [10.8, 8.56, 1.0], [7.81, 7.52, 9.76], [10.26, 2.67, 9.58], [6.99, 1.9, 0.13], [1.62, 5.3, 6.87]]}}, "density": {"method": "The volume that VASP's r²SCAN+rVV10 gave after the learned potential's quench.", "known_error": "It was 4% from the measured density (root mean square) in 45 oxide glasses and dense films.", "g_per_cm3": 5.49}, "thermal_conductivity": {"method": "Calculated by the harmonic theory of Allen and Feldman, in r²SCAN+rVV10 without spin, by our plane-wave PAW DFT code. That relaxed the cell's atoms again at its volume, to 0.003 eV/Å, and found its force constants by perturbation theory, at 500 eV and Γ. They were interpolated to 4×4×4 wavevectors, with the long-ranged forces of the Born charges. A mode's diffusivity sums its couplings to the others by the heat flux, and we gave that sum's delta function a Gaussian's standard deviation of 1.1 meV, which is four spacings of the lower half of the modes. The modes have Bose–Einstein statistics, and the structure is frozen at every temperature. Anharmonicity, the long free paths of sound waves, any electrons' heat and a film's interfaces are left out.", "known_error": "It usually reads low, and it failed its check on films. For about 55 bulk oxide glasses at room temperature, it gave a median 0.8 of the measured value, and 0.65 to 1.1 for eight in ten. About a quarter of those were measured as diffusivities, which we multiplied by our own heat capacities. For 19 oxide and nitride films the median was 0.8 too, but that range was 0.5 to 1.6, and it predicted the changes between one laboratory's films no better than assuming none. In–Zn and In–Ga–Zn oxides read 0.45 to 0.75, and no oxide of Hf or Zr could be checked. Other temperatures are nearly unchecked, and the cold values can be much lower still, as Si₃N₄'s was at 100 K.", "at_300_k_w_per_m_k": 0.671, "along_x_y_and_z_at_300_k_w_per_m_k": [0.622, 0.701, 0.69], "by_temperature_w_per_m_k": {"100 K": 0.38, "150 K": 0.499, "200 K": 0.578, "250 K": 0.632, "300 K": 0.671, "400 K": 0.719, "500 K": 0.745, "600 K": 0.761}}, "dielectric_response": {"method": "Perturbation theory in r²SCAN+rVV10 by our DFT code, on a shifted 2×2×2 mesh, with the ions' part from the harmonic modes at Γ. One soft mode can dominate that part in a cell.", "known_error": "These weren't themselves checked against measurements. In 356 oxide cells both constants were a median 2% above those of a method in VASP, whose static constant erred by about 25% against measured oxides. That one was 1.6 to 1.8 times too high for five of nine films with much La or Zr, and only 0.4 to 0.6 of the four highest measured constants, those of Nb₂O₅, SrTa₂O₆, LaLuO₃ and a bismuth borate.", "electronic_dielectric_constant": 3.66, "static_dielectric_constant": 13.0, "mean_born_charges_e": {"Ga": 2.98, "In": 3.31, "O": -1.96, "Si": 3.33, "Sn": 3.89}}, "run_times": ["r²SCAN+rVV10 relaxation, perturbation theory with a field and Allen–Feldman sums in our DFT code (99 atoms): 582 s on 16 vCPUs (AMD EPYC)."]}